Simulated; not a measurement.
{"formula": "MgCoCrS4", "space_group": "Imma", "property": "band gap and magnetic moments under pressure", "method": {"name": "r²SCAN, from cells of slightly less and more volume with the shape and atoms relaxed, at 0 K", "program": "dft", "known_error": "In our tests of r²SCAN on nine mostly stiff crystals without moments, the gap's dE/d ln V was on average 1.0 eV from the measured one and its dE/dP 7 meV per GPa, though a soft crystal's error per GPa can be many times that, and those tests say nothing of a magnet's slopes."}, "notes": ["The remaining notes are on the crystal's structure and ground state.", "r²SCAN can choose the wrong magnetic order, or give one to a crystal that really has none."], "caution": "Some of these results are doubtful; see the notes after them.", "structure": {"cell": {"a": 7.029, "b": 7.069, "c": 9.991}, "sites": [["Mg", "4e", 0, 0.25, 0.6246], ["Co", "4c", 0.25, 0.25, 0.25], ["Cr", "4a", 0, 0, 0], ["S", "8h", 0, 0.0373, 0.2403], ["S", "8i", 0.2283, 0.25, 0.0202]], "relaxed_in": "r²SCAN", "starting_structure": "a calculated one from the Materials Project"}, "values": {"gap_slope_with_pressure_meV_per_GPa": -8.1, "gap_slope_with_log_volume_eV": 0.77, "least_direct_gap_slope_with_log_volume_eV": 1.23, "log_moment_slope_with_log_volume": 0.36, "hydrostatic_bulk_modulus_GPa": 95.2}, "ground_state": {"method": "r²SCAN", "program": "dft", "energy_above_hull_meV_per_atom": 62, "band_gap_eV": 1.08, "magnetic_order": "antiferromagnetic"}, "notes_on_the_results": {"notes": ["With 2% less and more volume (steps of 0.02 in ln V), and the shape and atoms relaxed, in the same magnetic order, the pressure changes by +1.99 and −1.82 GPa, which is a bulk modulus of 95.2 GPa. Each 1% of volume changes a by 0.33%, b by 0.33% and c by 0.34%.", "The r²SCAN gap changes by −16 meV when squeezed and by +15 meV when stretched, so dE/d ln V is 0.77 eV and dE/dP is −8.1 meV per GPa.", "The least direct gap changes by −25 meV when squeezed and by +24 meV when stretched, so its dE/d ln V is 1.23 eV and its dE/dP is −12.9 meV per GPa.", "The integral of the spin density's size, which is 0.50 μB per atom, changes by −0.71% when squeezed and by +0.72% when stretched, so d ln m/d ln V is 0.36.", "A slope of under 1 eV in the volume is within the method's error, so even its sign is unsure.", "The remaining notes are on the crystal's structure and ground state.", "Without a U, the gap in r²SCAN of a compound with moments on an open d shell can be several times too narrow."]}, "run_times": {"this_property": ["r²SCAN relaxation in a fixed cell, 8 runs (28 atoms, 90 k-points, spin-polarised): from 33 s (2 steps) to 72 s (4 steps) on 16 vCPUs (AMD EPYC), summing to 6.2 min.", "r²SCAN single point with band energies, 3 runs (28 atoms, 90 k-points, bands at 37 k-points, spin-polarised): 36 to 39 s each on 16 vCPUs (AMD EPYC), summing to 1.9 min.", "Together these used 2.1 vCPU-hours."]}}